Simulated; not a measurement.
{"subject": "Diffusion of one Pd adatom on bare β-Mo₂N(001)", "series": ["Adatoms on bare β-Mo₂N(001), in which the adatom changes", "Pd adatoms on bare faces of compounds and semiconductors, in which the substrate changes"], "substrate": "The cell has Mo₆₄N₃₂ and one adatom, in 12.01 × 12.01 Å at 90°, and is 21.9 Å high. The slab was cut from the bulk crystal, with 4 atomic layers. The lowest 2 are held at the bulk's places. The best arrangements from annealing with the learned potential PET-MAD-S were at most 0.01 eV lower in DFT. Its lattice constants are r²SCAN+rVV10's. In r²SCAN+rVV10 this slab is slightly lower with weak magnetic moments, which may be an artefact of the functional. The clean slab was relaxed in each semilocal method, also from one random shake, which found nothing lower by over 0.02 eV.", "method": {"rev-vdW-DF2": "Plane-wave PAW in the DFT code, with a cutoff of 510 eV (the middle of a smooth one), 3 × 3 k-points centred on Γ, Gaussian smearing of 0.15 eV extrapolated to zero, and a dipole correction. Sites and saddles were run without spin, unless a test of each found a lower magnetic state. Each site and saddle is converged to 0.03 eV/Å on DFT's own forces, and each saddle's DFT curvature along its path is negative or nearly zero, unless a doubt says otherwise. Forces had an SCF tolerance of 1e-6 eV an atom, which is looser than the default. Each energy had the default, and the program's search for lower electronic states. In a magnetic slab that search keeps the order of the slab's moments.", "r²SCAN+rVV10": "Converged in the same way in the same cell, with a cutoff of 510 eV. Its points began at rev-vdW-DF2's, and it had no search of its own for other sites or paths.", "RPBE": "Converged in the same way in the same cell, with a cutoff of 510 eV. Its points began at rev-vdW-DF2's, and it had no search of its own for other sites or paths.", "search": "The learned potential PET-MAD-S v1.6.0 and then PET-OMAD-S v1.0.0, corrected to this case's 24 rev-vdW-DF2 points, proposed the structures. From 9 unlike places it found 1 site and traced 2 paths between sites. Exchange with the surface's atoms isn't covered. Every energy here is DFT's, but which sites a saddle joins, and the stability of each point in other directions, rest on that corrected potential.", "left_out": "The energies have no zero-point or thermal part, and no spin–orbit coupling. The cell is neutral, and the surface has no defects but those named."}, "known_errors": ["Against 87 measured barriers on flat faces, mostly of metals, r²SCAN+rVV10's median error is 26% (0.08 eV), more often too high than too low, which misses our mark of 20%. Between cases that share an adatom or a substrate and differ by over 0.1 eV, it has the right order in 169 of 186 pairs, with a mean error of 47% of the mean difference. The measurements have errors too, and those of different laboratories sometimes differ severalfold. Only 9 of them aren't on metals (Ge(001), Si(001), TiO2(110), graphene), and there the median error is 31% (0.09 eV), or 26% in PBEsol.", "Against 26 measured adsorption energies of metal atoms, nearly all on metals, r²SCAN+rVV10's median error is 26% (0.53 eV; always guessing the measured median gives 15%), and it binds too strongly in 21. That misses our mark of 10%.", "A harder search from other starts, begun on another potential, was made for 19 random cases of this sort (4 slower ones, on the less symmetric faces above all, had not ended, and may do worse). It changed 1 of 18 barriers by over 0.03 eV (+0.12 eV), and 3 more had a value in only one of the searches. Rearranged structures are only met by chance, and it met one over 0.1 eV below the usual search's lowest in 4 of those cases. In one its lowest site was 0.1 eV (3%) lower.", "Thicker or wider slabs of this sort weren't tried with an adatom."], "meanings": "An adsorption energy is from the clean slab and the free atom, and is negative where the atom binds. A barrier for hopping is the highest saddle on the lowest route that was found from the adatom's lowest site to a copy of it, less that site's energy. A structure counts as rearranged, and not as a site, if an atom of the slab has left its place, or if the adatom lies over 2 Å below where it would touch the slab from above (by covalent radii).", "doubts": ["Some of these results are doubtful; see the notes after them."], "energies_eV": {"barrier for hopping, in the easiest direction": {"rev-vdW-DF2": 1.315, "r²SCAN+rVV10": 1.311, "RPBE": 1.234}, "barrier for hopping, in any other direction": {"rev-vdW-DF2": 1.334, "r²SCAN+rVV10": 1.325, "RPBE": 1.258}, "adsorption energy": {"rev-vdW-DF2": -4.179, "r²SCAN+rVV10": -4.391, "RPBE": -3.332}}, "agreement_between_methods": ["The barrier for hopping spans 0.081 eV among these 3 methods, or 6% of their mean size.", "The adsorption energy spans 1.059 eV among these 3 methods, or 27% of their mean size.", "In r²SCAN+rVV10 the saddle that is given here for another direction is the lower one, so there it gives the easiest direction's barrier.", "They agree on the sign of each energy that more than one of them gives."], "rates_per_second": {"about": "At 25, 100, 250 and 400 °C, for crossing one copy of that saddle from the site that its barrier counts from, by transition-state theory with no tunnelling or recrossing. Every method takes rev-vdW-DF2's prefactors, which treat the adatom alone, on a held slab, as a quantum harmonic oscillator. The prefactors haven't been checked against measurements, and an error of 0.1 eV in a barrier changes a rate 49-fold at 25 °C and 5.6-fold at 400 °C.", "hopping, in the easiest direction": {"prefactor": "2.9e12, 2.9e12, 2.9e12, 2.9e12 (from vibrations of 2.1, 2.7 and 4.2 THz at the site, and 1.7 and 4.9 THz across the saddle)", "rev-vdW-DF2": "1.7e-10, 5.1e-6, 6.3e-1, 4.2e2", "r²SCAN+rVV10": "2.0e-10, 5.7e-6, 6.8e-1, 4.5e2", "RPBE": "4.0e-9, 6.3e-5, 3.8e0, 1.7e3", "fastest_over_slowest": "23, 12, 6, 4"}, "hopping, in any other direction": {"prefactor": "2.7e12, 2.7e12, 2.7e12, 2.7e12 (from vibrations of 2.1, 2.7 and 4.2 THz at the site, and 1.8 and 4.9 THz across the saddle)", "rev-vdW-DF2": "7.5e-11, 2.6e-6, 3.7e-1, 2.7e2", "r²SCAN+rVV10": "1.1e-10, 3.4e-6, 4.6e-1, 3.2e2", "RPBE": "1.4e-9, 2.7e-5, 2.0e0, 1.0e3", "fastest_over_slowest": "19, 11, 5.4, 3.7"}}, "routes_in_rev-vdW-DF2": {"barrier for hopping, in the easiest direction": "On the corrected potential the route has 1 move, of 4.2 Å, and advances by (-3.0, -3.0) Å.", "barrier for hopping, in any other direction": "On the corrected potential the route has 1 move, of 4.2 Å, and advances by (-3.0, 3.0) Å."}, "sites_and_saddles_in_rev-vdW-DF2": {"lowest site": {"nearest_neighbours_A": "2 Mo at 2.72, 2 Mo at 2.78", "height_over_the_clean_slab's_outermost_atom_A": 1.5, "most_displaced_atom_of_the_slab": "Mo, by 0.06 Å", "adatom's_Bader_charge_e": -0.51, "adatom's_Hirshfeld_moment_muB": 0.0, "change_in_the_work_function_eV": 0.06, "atoms_around_the_adatom_A": "Pd 0.00 0.00 0.00; Mo -1.47 1.46 -1.77; Mo 1.47 -1.47 -1.77; Mo 1.47 1.47 -1.85; Mo -1.47 -1.47 -1.85; N 0.00 3.03 -1.53; N 3.03 0.00 -1.53; N -3.03 0.00 -1.54; N 0.00 -3.03 -1.54; Mo 0.00 0.00 -3.60"}, "saddle of the hop in the easiest direction": {"energy_over_the_lowest_site_eV": 1.315, "nearest_neighbours_A": "1 N at 2.11, 1 Mo at 2.56", "height_over_the_clean_slab's_outermost_atom_A": 1.82, "most_displaced_atom_of_the_slab": "N, by 0.09 Å", "adatom's_Bader_charge_e": -0.2, "adatom's_Hirshfeld_moment_muB": 0.0, "change_in_the_work_function_eV": 0.05, "adatom's_rough_share_of_the_motion_along_the_path": 0.97, "atoms_around_the_adatom_A": "Pd 0.00 0.00 0.00; N 0.68 -0.69 -1.87; Mo -0.89 0.88 -2.23; Mo 2.13 0.87 -2.09; Mo -0.87 -2.13 -2.09; Mo 2.15 -2.16 -2.21; N -2.38 2.38 -1.86; Mo 0.64 -0.65 -4.05"}, "saddle of the hop in another direction": {"energy_over_the_lowest_site_eV": 1.334, "nearest_neighbours_A": "1 N at 2.09, 1 Mo at 2.58", "height_over_the_clean_slab's_outermost_atom_A": 1.81, "most_displaced_atom_of_the_slab": "N, by 0.14 Å", "adatom's_Bader_charge_e": -0.21, "adatom's_Hirshfeld_moment_muB": 0.0, "change_in_the_work_function_eV": 0.07, "adatom's_rough_share_of_the_motion_along_the_path": 0.98, "atoms_around_the_adatom_A": "Pd 0.00 0.00 0.00; N 0.55 0.55 -1.94; Mo -1.08 -1.08 -2.07; Mo -0.99 1.99 -2.18; Mo 1.99 -0.99 -2.18; Mo 2.04 2.04 -2.12; N -2.53 -2.53 -1.80; Mo 0.51 0.50 -4.08"}}, "clean_surface": {"work_function_eV": {"rev-vdW-DF2": 4.14, "r²SCAN+rVV10": 3.77, "RPBE": 3.64}, "top_layer's_d_band_centre_from_the_Fermi_level_eV": {"rev-vdW-DF2": {"Mo": -0.27}}, "largest_Hirshfeld_moment_of_an_atom_muB": {"rev-vdW-DF2": 0.0, "r²SCAN+rVV10": 0.51, "RPBE": 0.0}}, "free_atom": {"moment_muB": {"rev-vdW-DF2": 0.0, "r²SCAN+rVV10": 0.0, "RPBE": 0.0}}, "notes_on_the_results": {"doubts": ["The clean slab is magnetic in r²SCAN+rVV10 (up to 0.51 μB on an atom), but not in rev-vdW-DF2 and RPBE. That magnetism may be an error of the functional, which its values then carry."]}, "run_times": ["r²SCAN+rVV10 relaxation of a clean slab (96 atoms): 3,805 s on 16 vCPUs (AMD EPYC).", "rev-vdW-DF2 relaxation of a clean slab, 2 runs (96 atoms): 217 to 707 s each on 16 vCPUs (AMD EPYC).", "search for sites and paths on the learned potential PET-MAD-S v1.6.0 (97 atoms): 170 s on 8 vCPUs (Intel Xeon).", "rev-vdW-DF2 single points that steer the search in the DFT code, 6 runs (97 atoms): 101 to 711 s each on 16 vCPUs (AMD EPYC, Intel Xeon).", "search for sites and paths on the learned potential PET-OMAD-S v1.0.0, corrected to the DFT points so far, 2 runs (97 atoms): 256 to 283 s each on 8 vCPUs (AMD EPYC).", "rev-vdW-DF2 points that settle a minimum, and its search for lower states, in the DFT code (97 atoms): 517 s on 16 vCPUs (AMD EPYC).", "rev-vdW-DF2 points that settle a saddle, and its search for lower states, in the DFT code, 2 runs (97 atoms): 991 to 1,497 s each on 16 vCPUs (AMD EPYC, Intel Xeon).", "rev-vdW-DF2 single point of a clean slab, with the search for lower states, in the DFT code (96 atoms): 525 s on 16 vCPUs (AMD EPYC).", "rev-vdW-DF2 states of a free atom in the DFT code (1 atoms): 38 s on 8 vCPUs (AMD EPYC).", "rev-vdW-DF2 single points for the adatom's vibrations in the DFT code, 3 runs (97 atoms): 529 to 744 s each on 16 vCPUs (AMD EPYC 9755, Intel Xeon Platinum 8488C).", "r²SCAN+rVV10 single point of a clean slab, with the search for lower states, in the DFT code (96 atoms): 1,159 s on 16 vCPUs (AMD EPYC).", "r²SCAN+rVV10 states of a free atom in the DFT code (1 atoms): 108 s on 8 vCPUs (AMD EPYC).", "r²SCAN+rVV10 points that settle a minimum, and its search for lower states, in the DFT code (97 atoms): 605 s on 32 vCPUs (AMD EPYC).", "r²SCAN+rVV10 points that settle a saddle, and its search for lower states, in the DFT code, 2 runs (97 atoms): 1,933 to 2,212 s each on 32 vCPUs (Intel Xeon).", "RPBE relaxation of a clean slab, 2 runs (96 atoms): 234 to 774 s each on 16 vCPUs (AMD EPYC).", "RPBE single point of a clean slab, with the search for lower states, in the DFT code (96 atoms): 645 s on 16 vCPUs (AMD EPYC).", "RPBE states of a free atom in the DFT code (1 atoms): 17 s on 8 vCPUs (AMD EPYC).", "RPBE points that settle a minimum, and its search for lower states, in the DFT code (97 atoms): 810 s on 16 vCPUs (Intel Xeon).", "RPBE points that settle a saddle, and its search for lower states, in the DFT code, 2 runs (97 atoms): 907 to 1,179 s each on 16 vCPUs (Intel Xeon)."]}